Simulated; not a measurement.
{"formula": "YTaN2", "space_group": "Pnma", "property": "Bader charges", "method": {"name": "r²SCAN, with Bader's analysis of the density", "program": "our DFT code", "known_error": "In our tests on over 100 crystals, our DFT code's and VASP's mean charges of an element differed by 0.01 e in the median, and by about 0.3 e at most, in perchlorates, where our DFT code's match a calculation with all the electrons."}, "notes": ["Sites are numbered by element in the order of the structure's list, and are given only where an element's atoms differ by 0.05 e or more.", "A Bader charge is not an oxidation state: in a salt it's usually smaller, and in an alloy it also counts how the atoms share the space.", "Our own script averages the atoms' charges, and gives any maximum of the density on a bond between two like atoms of a non-metal or metalloid to those atoms.", "Electrons between the atoms, as in an electride, count as an atom's unless the density has a maximum there.", "The values leave out spin–orbit coupling."], "caution": "The crystal's structure or ground state is in some doubt; see the notes after the results.", "values": {"mean_charges_e": {"Y": 1.88, "Ta": 1.77, "N": -1.83}, "charges_of_unlike_sites_e": {"N1": -1.78, "N2": -1.87}, "mean_basin_volumes_Å3": {"Y": 12.3, "Ta": 13.1, "N": 12.4}}, "structure": {"cell": {"a": 5.65, "b": 3.228, "c": 11.004}, "sites": [["Y", "4c", 0.0891, 0.25, 0.1361], ["Ta", "4c", 0.4196, 0.25, 0.8854], ["N", "4c", 0.1625, 0.25, 0.758], ["N", "4c", 0.2407, 0.25, 0.4971]], "relaxed_in": "r²SCAN", "starting_structure": "a calculated one from the Alexandria database"}, "ground_state": {"method": "r²SCAN", "program": "our DFT code", "energy_above_hull_meV_per_atom": 26, "magnetic_order": "none"}, "notes_on_the_results": {"notes": ["The remaining notes are on the crystal's structure and ground state.", "The ground state's bands, in r²SCAN, touch or overlap only slightly, and that functional can close a real gap."]}, "run_times": {"this_property": ["Our DFT code, r²SCAN single point with Bader charges (16 atoms, 462 k-points): 17 s on 16 vCPUs (AMD EPYC)."]}}